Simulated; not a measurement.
{"formula": "Na2CN2", "space_group": "C2/m", "property": "surface energy and band edges", "of": {"face": "(2 0 -1)", "termination": "N, with Na at 0.13 Å beneath it as cut"}, "method": {"name": "r²SCAN on a slab, with HSE06 for the band edges that are marked so", "program": "our DFT code", "known_error": "In our tests on ten faces, ionisation energies were on average 0.4 eV off in HSE06 and 0.8 in r²SCAN, and up to 1.1 and 1.7 too low (MgO), and seven faces' affinities 0.3 and 0.4 eV off on average, and up to 0.9 and 1.2; the surface energy is untested."}, "notes": ["The band edges are the crystal's own, and leave out the face's states in the gap.", "The cut breaks 15.5 Na–N (2.48 to 2.61 Å) and 7.8 Na–C (2.68 Å) bonds per nm², for the two new faces together.", "The slab is bare and stoichiometric. A learned potential (PET-OMat) chose its cut and starting positions, from which r²SCAN relaxed it, with its middle held. A reconstruction may have been missed.", "The remaining notes are on the crystal's structure and ground state.", "The gap in r²SCAN is typically 20 to 30% too narrow, by our tests."], "caution": "Some of these results are doubtful; see the notes after them.", "structure": {"cell": {"a": 5.016, "b": 4.953, "c": 5.439, "beta": 108.99}, "sites": [["Na", "4i", 0.3224, 0, 0.693], ["C", "2a", 0, 0, 0], ["N", "4i", 0.1625, 0, 0.2259]], "relaxed_in": "r²SCAN", "starting_structure": "a calculated one from the Materials Project", "slab": {"atoms": 45, "thickness_A": 22.3, "surface_cell": {"a": 4.95, "b": 5.76, "gamma": 64.5}}}, "values": {"surface_energy_J_per_m2": 0.37, "ionisation_energy_eV": 4.55, "electron_affinity_eV": 0.8, "ionisation_energy_hse06_eV": 5.09, "electron_affinity_hse06_eV": 0.57, "gap_at_face_eV": 3.46, "empty_surface_states_below_conduction_bottom_eV": 0.29, "tensile_surface_stress_averaged_over_directions_N_per_m": 0.4, "outer_atoms_move_out_from_slab_middle_A": {"N": -0.05}}, "ground_state": {"method": "r²SCAN", "program": "our DFT code", "energy_above_hull_meV_per_atom": 0, "magnetic_order": "none"}, "notes_on_the_results": {"notes": ["The lowest of the face's empty states lies only 1.09 eV under the vacuum level, and so may reach well outside the face.", "The remaining notes are on the crystal's structure and ground state.", "Only estimates put some other structures of this formula higher, so one may still be lower. They rest partly on a stored DFT result in ABINIT's r²SCAN, shifted by a fit to the scale of our DFT code's r²SCAN, and partly on a structure that a learned potential relaxed, and DFT didn't."]}, "run_times": {"this_property": ["The learned potential PET-OMat, first guess at the structure, which DFT may not use (5 atoms): 7 s on 4 vCPUs (Intel Xeon).", "The learned potential PET-OMat, screening and relaxations of candidate slabs, 3 runs (at most 128 atoms): from 28 s (1 face) to 2.8 min (13 faces) on 16 vCPUs (Intel Xeon), summing to 4.1 min.", "Our DFT code, r²SCAN relaxation in a fixed cell, 6 runs (cell with vacuum): from 7 s (20 atoms, 25 k-points, 2 steps) to 13 s (45 atoms, 16 k-points, 2 steps) on 16 vCPUs (AMD EPYC), summing to 62 s.", "Our DFT code, r²SCAN single point, 3 runs (cell with vacuum): from 7 s (30 atoms, 25 k-points) to 11 s (45 atoms, 25 k-points) on 16 vCPUs (AMD EPYC), summing to 28 s.", "Our DFT code, r²SCAN single point, 9 runs: from 6 s (5 atoms, 250 k-points) to 19 s (30 atoms, 9 k-points, cell with vacuum) on 4 vCPUs (AMD EPYC), summing to 1.8 min.", "Our DFT code, r²SCAN single point with band energies, 3 runs (cell with vacuum): from 8 s (20 atoms, 36 k-points, bands at 43 k-points) to 26 s (45 atoms, 25 k-points, bands at 24 k-points) on 16 vCPUs (AMD EPYC), summing to 57 s.", "Our DFT code, r²SCAN single point with band energies, 2 runs (5 atoms, bands at 1 k-point): 5 s (96 k-points) and 5 s (147 k-points) on 4 vCPUs (AMD EPYC).", "Our DFT code, HSE06 single point with band energies (5 atoms, 96 k-points, bands at 2 k-points): 7 s on 16 vCPUs (AMD EPYC).", "Our DFT code, HSE06 single point, 3 runs (cell with vacuum): from 12 s (15 atoms, 16 k-points) to 22 s (30 atoms, 9 k-points) on 16 vCPUs (AMD EPYC), summing to 52 s.", "Together these used 2.2 vCPU-hours.", "These runs were for 3 cuts of its faces together."]}}